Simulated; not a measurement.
{"formula": "Fe3Co3Si2", "space_group": "Pmmm", "property": "relaxed structure and formation energy", "method": {"name": "r²SCAN", "program": "dft", "known_error": "On magnetic metals in our tests, it missed measured formation enthalpies by 0.08 eV per atom and volumes by 2% on average. Its competing phases and elements may have used any of our builds. Put on one zero, their energies agreed within 0.13 meV per atom in nine of ten, but about one magnetic run in fifty ended in another state."}, "notes": ["A learned potential took the relaxation's first steps, and DFT finished it. No distortion of lower symmetry was looked for, except any that an order of spins or orbitals brings, so the crystal may be unstable against one.", "The hull is built from a list of measured and predicted phases of these elements, in the same method. Most of those were relaxed by a learned potential and then loosely by DFT, which in a few left the potential's cell as it was.", "In our tests the cohesive energies of 22 transition metals missed by 0.4 eV per atom on average, and a compound carries its elements' errors in proportion.", "The states at the Fermi level are averaged over about 0.1 eV.", "A label such as Fe1 counts that element's sites, in the structure's order.", "The formation energy is relative to ferromagnetic bcc Fe, ferromagnetic fcc Co (lower in r²SCAN than its usual form) and diamond Si.", "r²SCAN puts the magnetic metals Cr, Fe and Co too low in energy beside many of their compounds, so one that has been made can seem unstable, most of all where that element is among its competing phases. In our tests, the formation energies of CoSb, Co₂P, Zr₂Co, HfCo₂, FeGe, FeSi and Cr₃Si lay about 0.1 to 0.2 eV per atom above measured ones, but those of Pt's alloys with Cr or Fe (CrPt₃, FePt, FePt₃ and Fe₃Pt) lay about as far below.", "r²SCAN can give a metal moments that are too large, or that the real one lacks, and can choose the wrong order."], "values": {"formation_energy_eV_per_atom": -0.319, "energy_above_hull_meV_per_atom": 65, "cohesive_energy_eV_per_atom": 5.01, "band_gap_eV": 0.0, "states_at_fermi_level_per_eV_per_atom": 0.26, "unenhanced_sommerfeld_coefficient_mJ_per_K2_per_mol_of_atoms": 0.62, "density_g_per_cm3": 7.62, "volume_Å3_per_atom": 10.92, "magnetic_order": "ferromagnetic", "kind_of_order_is_decided_in_this_method": true, "net_moment_μB_per_formula_unit": 11.03, "dimensions_of_bonding": 3, "is_polar": false, "nearest_neighbours_Å": {"Fe–Co": 2.41, "Fe–Si": 2.41, "Co–Si": 2.42}, "neighbours": {"Fe1": "4 Si at 2.41 Å, 4 Fe at 2.42 Å and 6 Co (4 at 2.77 and 2 at 2.84 Å)", "Fe2": "6 Co (2 at 2.41, 2 at 2.42 and 2 at 2.43 Å), 4 Fe (2 at 2.42, 1 at 2.83 and 1 at 2.86 Å) and 4 Si at 2.77 Å", "Co1": "4 Si at 2.42 Å, 6 Fe (4 at 2.43 and 2 at 2.84 Å) and 4 Co at 2.77 Å", "Co2": "8 Fe (4 at 2.41 and 4 at 2.77 Å), 4 Si at 2.42 Å and 2 Co at 2.84 Å", "Co3": "4 Fe at 2.42 Å, 4 Si at 2.43 Å and 6 Co (4 at 2.77 and 2 at 2.84 Å)", "Si": "6 Fe (2 at 2.41 and 4 at 2.77 Å), 6 Co (4 at 2.42 and 2 at 2.43 Å) and 2 Si at 2.83 and 2.86 Å"}, "lowest_mixture_of_other_formulas": [{"formula": "Fe4Co5Si3", "space_group": "Imm2", "share_of_atoms": 0.9, "formation_energy_eV_per_atom": -0.4, "structure_is_from": "our own calculations"}, {"formula": "Fe3Si", "space_group": "Pm-3n", "share_of_atoms": 0.1, "formation_energy_eV_per_atom": -0.217, "structure_is_from": "our own calculations"}], "energy_above_that_mixture_meV_per_atom": 63}, "measured": ["Measured on Fe1.5Co1.5Si (alloy, Fm-3m): saturation moment per atom 1.405 μB (1.8 K, SQUID magnetometry)."], "structure": {"cell": {"a": 3.926, "b": 3.915, "c": 5.682}, "sites": [["Fe", "1a", 0, 0, 0], ["Fe", "2s", 0.5, 0, 0.2488], ["Co", "1c", 0, 0, 0.5], ["Co", "1f", 0.5, 0.5, 0], ["Co", "1h", 0.5, 0.5, 0.5], ["Si", "2r", 0, 0.5, 0.2487]], "relaxed_in": "r²SCAN", "before_relaxation": {"source": "a calculated one from the Alexandria database", "space_group": "Pmmm", "cell": {"a": 3.922, "b": 3.922, "c": 5.771}, "sites": [["Fe", "1a", 0, 0, 0], ["Fe", "2s", 0.5, 0, 0.2482], ["Co", "1c", 0, 0, 0.5], ["Co", "1f", 0.5, 0.5, 0], ["Co", "1h", 0.5, 0.5, 0.5], ["Si", "2r", 0, 0.5, 0.2494]]}}, "notes_on_the_results": {"notes": ["The crystal lies 65 meV per atom above another structure of this formula, one from the Materials Project in space group R3m. That structure has a formation energy of −0.383 eV per atom and 10.8 Å³ per atom, and is listed with 8 atoms in its primitive cell. On its own mesh of k-points, that structure's gap is zero in r²SCAN.", "The Fe₃Si in the mixture lies 15 meV per atom below a measured form, which is in space group Fm-3m (COD 9015475)."]}, "run_times": {"relaxation_and_ground_state": ["The learned potential PET-OMat, first guess at the structure, which DFT may not use (8 atoms): 7 s on 4 vCPUs (Intel Xeon).", "r²SCAN single point, 28 runs (8 atoms): from 8 s (96 k-points, spin-polarised) to 41 s (490 k-points, spin-polarised, light settings) on 4 vCPUs (AMD EPYC), summing to 11 min.", "r²SCAN single point, 25 runs (spin-polarised): from 12 s (16 atoms, 240 k-points, light settings) to 39 s (16 atoms, 245 k-points, light settings) on 16 vCPUs (AMD EPYC), summing to 8.6 min.", "r²SCAN relaxation, 4 runs (spin-polarised): from 11 s (8 atoms, 420 k-points, 6 steps) to 41 s (16 atoms, 240 k-points, 7 steps) on 16 vCPUs, summing to 97 s.", "r²SCAN single point with band energies (8 atoms, 972 k-points, bands at 415 k-points, spin-polarised): 18 s on 16 vCPUs (AMD EPYC).", "Together these used 3.6 vCPU-hours."]}}